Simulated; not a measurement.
{"formula": "ZnO", "space_group": "P6_3mc", "property": "a dopant's or impurity's charge states, levels and formation energy", "of": {"defect": "interstitial Ag"}, "series": ["Guests between the atoms in ZnO (P6_3mc)", "Ag between the atoms in different crystals"], "results": {"r²SCAN": {"method": {"name": "r²SCAN supercell at one k-point, searched from several starting structures in PBEsol, corrected for its size, and set against HSE06's band edges, with the energies of the states that are stable or nearly so from a larger supercell of 140 atoms", "program": "VASP 6.6.1 for the supercells and the alignment of the band edges, and our DFT code for the host's permittivities, gap in HSE06 and competing phases, with our own scripts for the search, the relaxations and the size correction", "known_error": "As it's run here, against 10 measured levels of interstitials (all in Si or Ge), this method was 0.08 eV off on average, or 7% of the gap (18% at worst), where guessing mid-gap is 27% off. Any that it didn't find in the gap (2) count as at its edge. That passed our mark. As it's run here, against 33 measured levels of 4d and 5d metals on a site (21 in Si or Ge), this method was 0.18 eV off on average, or 14% of the gap (35% at worst), and mostly too high, where guessing mid-gap is 26% off. Any that it didn't find in the gap (5) count as at its edge. That passed our mark. The tests of the method as it's run here weren't blind: the calculation, and our rules for which values count, were refined after results on those cases had been seen, though nothing was fitted to them. Formation energies were checked only for 8 interstitial 3d metals in Si, and were 0.43 eV (16%) from measured ones on average, and mostly too low.", "formation_energies": "They are VASP's, all lowered by 0.15 eV, which is our DFT code's difference from it on single points at a charge of +1, each with its own elements. That is because VASP's PAW files here are lighter."}, "values": {"host_band_gap_in_HSE06_eV": 2.54, "stable_charges": [1, 0], "transition_levels": [{"charges": "+1/0", "rests_on": "a hydrogen-like model with r²SCAN's band mass", "above_valence_band_eV": 2.51, "below_conduction_band_eV": 0.03, "kind": "shallow donor"}], "formation_energy_with_fermi_level_at_valence_band_top_eV": {"+1": 1.7, "0": 4.21}, "formation_energy_with_fermi_level_in_mid_gap_eV": 2.97, "growth_for_these_energies": {"favours_the_defect": "most", "chemical_potentials_from_elements_at_0_K_eV": {"Ag": 0.0}, "in_equilibrium_with": ["elemental Ag"]}}, "bader_charges": {"method": "Bader's partition of r²SCAN's density in our DFT code, on VASP's structures and spins, in units of e. They are usually much smaller than formal charges.", "by_the_cell's_charge": {"+1": {"guest": 0.5, "nearest_neighbours": [{"element": "Zn", "count": 1, "mean_charge": 1.23, "in_the_perfect_crystal": 1.29}, {"element": "O", "count": 3, "mean_charge": -1.24, "in_the_perfect_crystal": -1.29}]}}}, "second_code": {"method": "Our DFT code repeated the stable states in r²SCAN as single points on VASP's structures and spins, with its own PAW files and its own energies of the elements. It then searched each for a lower electronic state, with the spin free and the atoms held. The structures, the band edges, any change in a larger supercell and any hydrogen-like estimate are taken from the first calculation, so those aren't checked.", "formation_energy_from_the_elements_in_mid_gap": {"VASP_eV": 3.12, "dft_eV": 2.97, "difference_as_percent": -4.8}, "search_by_charge": {"+1": "It found no state more than 0.05 eV lower."}}}, "HSE06": {"method": {"name": "HSE06 supercell at one k-point, with the atoms relaxed from where r²SCAN left them after a search in PBEsol, and corrected for its size, with r²SCAN's changes of energy in a larger supercell of 140 atoms", "program": "Our DFT code, after the semilocal runs in VASP 6.6.1, with our own scripts for the search, the relaxations and the size correction", "known_error": "As it's run here, against 9 measured levels of interstitials (all in Si or Ge), this method was 0.13 eV off on average, or 12% of the gap (28% at worst), where guessing mid-gap is 26% off. Any that it didn't find in the gap (2) count as at its edge. That missed our pass mark, since it lacked over a fifth of the levels. It gave no value for 1 more. As it's run here, against 33 measured levels of 4d and 5d metals on a site (21 in Si or Ge), this method was 0.12 eV off on average, or 10% of the gap (32% at worst), and mostly too high, where guessing mid-gap is 26% off. Any that it didn't find in the gap (6) count as at its edge. That passed our mark. The tests of the method as it's run here weren't blind: the calculation, and our rules for which values count, were refined after results on those cases had been seen, though nothing was fitted to them."}, "values": {"host_band_gap_eV": 2.54, "stable_charges": [1, 0], "transition_levels": [{"charges": "+1/0", "rests_on": "a hydrogen-like model with r²SCAN's band mass", "above_valence_band_eV": 2.51, "below_conduction_band_eV": 0.03, "kind": "shallow donor"}]}}, "DD-RSH-CAM": {"method": {"name": "DD-RSH-CAM supercell at one k-point, with the atoms relaxed from where r²SCAN left them after a search in PBEsol, and corrected for its size, with r²SCAN's changes of energy in a larger supercell of 140 atoms", "program": "Our DFT code, after the semilocal runs in VASP 6.6.1, with our own scripts for the search, the relaxations and the size correction", "known_error": "As it's run here, against 9 measured levels of interstitials (all in Si or Ge), this method was 0.23 eV off on average, or 20% of the gap (54% at worst), and mostly too high, where guessing mid-gap is 26% off. Any that it didn't find in the gap (2) count as at its edge. That missed our pass mark, since it lacked over a fifth of the levels. It gave no value for 1 more. As it's run here, against 31 measured levels of 4d and 5d metals on a site (21 in Si or Ge), this method was 0.17 eV off on average, or 13% of the gap (32% at worst), and mostly too high, where guessing mid-gap is 25% off. Any that it didn't find in the gap (6) count as at its edge. That passed our mark. It gave no value for 2 more. The tests of the method as it's run here weren't blind: the calculation, and our rules for which values count, were refined after results on those cases had been seen, though nothing was fitted to them."}, "values": {"host_band_gap_eV": 3.94, "stable_charges": [2, 1, 0], "transition_levels": [{"charges": "+2/+1", "above_valence_band_eV": 0.64, "below_conduction_band_eV": 3.3}, {"charges": "+1/0", "rests_on": "a hydrogen-like model with r²SCAN's band mass", "above_valence_band_eV": 3.91, "below_conduction_band_eV": 0.03, "kind": "shallow donor"}], "capture_of_a_carrier": {"charge_before": 2, "captures": "electron", "zero_phonon_line_eV": 3.3, "relaxation_energy_eV": 0.86, "mean_phonon_energy_meV": 46, "huang_rhys_factor": 18.7, "classical_barrier_to_nonradiative_capture_eV": 1.71, "emission_peak_if_radiative_eV": 2.43, "emission_width_at_300_K_eV": 0.56}}}}, "agreement": "The functionals r²SCAN, HSE06 and DD-RSH-CAM agree that this defect can turn positive (a donor level), but not on its charges: in r²SCAN and HSE06 it is stable at a charge of +1 and 0; in DD-RSH-CAM at +2, +1 and 0. A level counts here however deep it is, and needn't dope the crystal. The one level that can be compared is (+1/0): r²SCAN, HSE06 and DD-RSH-CAM make it shallow by the same hydrogen-like model, and differ by under 1% of the gap. These results aren't independent: the hybrids start from r²SCAN's structures and spins, or from each other's, and try no other charge, and r²SCAN takes HSE06's band edges.", "formation_energy_from_the_elements_in_mid_gap": {"about": "The guest comes from its element at 0 K, and any atom that it replaces returns to its own, so no compound limits their chemical potentials. The Fermi level is in the middle of HSE06's gap, and each method has its own lowest charge there. The elements have r²SCAN's structures and magnetic orders in each method, but for weak moments and moves worth under 0.05 eV, and any change that r²SCAN found in a larger supercell is added in each. Unless it's noted otherwise, the r²SCAN and rev-vdW-DF2 values are VASP's, shifted by our DFT code's difference from it on single points in r²SCAN. The HSE06 value comes from the same code and supercells as its levels, with no dispersion forces. The rev-vdW-DF2 value comes from single points in VASP on r²SCAN's structures and spins, at each charge within 0.5 eV of the lowest in r²SCAN. HSE06's and rev-vdW-DF2's formation energies haven't been checked against measurements.", "r²SCAN": {"program": "VASP, shifted towards our DFT code", "charge": 1, "energy_eV": 2.97}, "HSE06": {"program": "our DFT code", "charge": 1, "energy_eV": 3.36, "by_charge_with_fermi_level_at_valence_band_top_eV": {"+1": 2.09}}, "rev-vdW-DF2": {"program": "VASP, shifted towards our DFT code", "charge": 1, "energy_eV": 3.18}, "agreement": {"on_the_sign": "they agree", "spread_eV": 0.39, "spread_as_percent_of_the_mean_size": 12}}, "explaining_quantities": {"about": "These are for the first supercell, and the charges that came out stable, except those whose energy is only an estimate. Each functional relaxes from the last one's structure, and stops once it's predicted to gain under 8 meV more (16 in r²SCAN, after its first step), so distances may be a few hundredths of an Å off its own minimum, or still the last one's. One k-point can split bonds that should be equal, by as much as 6% for a soft centre in a narrow gap, and so a splitting of that size doesn't show a real distortion. A guest's move off its site may be false too. Orbitals are Kohn–Sham ones at the supercell's one k-point, which misses the band edges, and count from that functional's own valence-band top with no correction for the cell's charge, so they aren't transition levels. The nearest atoms needn't all be bonded.", "host_band_edges_on_r²SCAN's_structure_with_the_mean_potentials_aligned": {"r²SCAN": {"valence_band_top_eV": 0.0, "conduction_band_bottom_eV": 1.23}, "HSE06": {"valence_band_top_eV": -0.91, "conduction_band_bottom_eV": 1.63}}, "host_static_permittivity_in_r²SCAN_principal_values": [8.8, 8.8, 9.7], "r²SCAN": {"moments_and_shares": "within VASP's atomic spheres", "by_charge": {"+1": {"nearest_atoms_Å": {"O": [2.12, 2.38, 2.41, 2.62, 2.63], "Zn": [2.39, 2.62, 2.63]}, "largest_move_of_a_host_atom_Å": 1.14, "the_cell's_moment_μB": 0, "highest_filled_orbital": {"eV": -0.1, "percent_on_the_guest": 3}, "lowest_empty_orbital": {"eV": 1.99, "percent_on_the_guest": 5}}}}, "HSE06": {"moments_and_shares": "Hirshfeld's and Voronoi's, in our DFT code", "by_charge": {"+1": {"nearest_atoms_Å": {"O": [2.11, 2.37, 2.4, 2.6, 2.61], "Zn": [2.41, 2.62, 2.63]}, "largest_move_of_a_host_atom_Å": 1.15, "the_cell's_moment_μB": 0, "highest_filled_orbital": {"eV": -0.09, "percent_on_the_guest": 10}, "lowest_empty_orbital": {"eV": 3.25, "percent_on_the_guest": 4}}}}, "DD-RSH-CAM": {"moments_and_shares": "Hirshfeld's and Voronoi's, in our DFT code", "by_charge": {"+2": {"nearest_atoms_Å": {"O": [2.1, 2.36, 2.37, 2.37, 2.4], "Zn": [2.46, 2.58, 2.59]}, "largest_move_of_a_host_atom_Å": 1.04, "the_cell's_moment_μB": 1, "moment_on_the_guest_μB": 0.18, "highest_filled_orbital": {"eV": -0.23, "percent_on_the_guest": 2}, "lowest_empty_orbital": {"eV": 2.62, "percent_on_the_guest": 22}}, "+1": {"nearest_atoms_Å": {"O": [2.13, 2.37, 2.39, 2.58, 2.59], "Zn": [2.4, 2.61, 2.62]}, "largest_move_of_a_host_atom_Å": 1.14, "the_cell's_moment_μB": 0, "highest_filled_orbital": {"eV": -0.06, "percent_on_the_guest": 15}, "lowest_empty_orbital": {"eV": 4.64, "percent_on_the_guest": 4}}}}}, "structure": {"host": {"relaxed_in": "r²SCAN", "relaxed_by": "our DFT code", "cell": {"a": 3.235, "c": 5.212}, "sites": [["Zn", "2b", "1/3", "2/3", 0], ["O", "2b", "1/3", "2/3", 0.3796]], "starting_structure": "a measured one from the Crystallography Open Database"}, "defect_in_r²SCAN": {"supercell_vectors_Å": [[9.706, 0.0, 0.0], [4.853, 8.406, 0.0], [0.0, 0.0, 10.423]], "the_16_nearest_atoms_from_the_guest_by_charge_Å": {"+1": [["O", -0.85, -0.47, 1.88], ["O", 0.79, -1.41, -1.76], ["Zn", -1.01, -0.55, -2.1], ["O", -0.84, 1.42, -1.76], ["O", 2.36, -0.51, 1.01], ["Zn", 0.88, -1.55, 1.92], ["O", 0.72, 2.31, 1.02], ["Zn", -0.91, 1.55, 1.92], ["Zn", 2.44, -0.49, -1.01], ["Zn", 0.77, 2.37, -1.01], ["O", 2.39, 1.4, -1.56], ["Zn", 2.38, 1.38, 1.63], ["Zn", -2.52, -1.44, 1.76], ["Zn", 0.76, -3.24, -0.98], ["O", 0.76, -3.26, 1.0], ["Zn", -2.44, 2.3, -0.98]]}}}, "notes": {"on all the methods": ["Charges from +3 to −1 were calculated, in a supercell of 72 atoms whose images lie 9.7 Å apart. There, at one mean-value k-point, away from Γ, VASP relaxed 24 defect structures with PBEsol, and then, with r²SCAN, the best at each charge that the defect held. A relaxation stops, often at its first step in the second functional, once it is predicted to gain under 4 meV more in the first or 8 meV in the second (16 after its first step), and that gain is counted. One that runs out of steps may have up to 50 meV left. The size correction (after Kumagai and Oba) uses a static permittivity of 8.8 to 9.7 by axis. Of the structures in PBEsol, 12 began from random places, at a charge of +1. Where PBEsol left other forms near the best there, the lowest few were relaxed in r²SCAN too. Last, one in PBEsol began from the best structure of a nearby charge. That stage found no clearly lower state that is counted. Since the first supercell's size can decide between close structures, one more of them, at a charge of +1, was relaxed in r²SCAN in a larger one too. No clearly lower state came of that.", "Only its likeliest places and some random ones were calculated, so a lower one may have been missed.", "A guest that takes a host atom's site, and leaves that atom between the others, can count as this defect too, but the search often misses such forms. The values aren't compared with those of the two as separate defects, which may cost less.", "Only the nearest neighbours are listed, so longer bonds may be left out.", "Every value leaves out spin–orbit coupling, which in r²SCAN narrows the host's gap by 0.02 eV (2%).", "The host was relaxed with its symmetry kept. On a coarser k-mesh that both codes took, VASP's gap with the supercell's PAW files differs from our DFT code's in HSE06 by −0.058 eV (−2.3%), and in DD-RSH-CAM by −0.083 eV (−2.1%). The conduction-band bottom is set by our DFT code's gap, so depths below it from VASP's cells would change by as much against VASP's own.", "DD-RSH-CAM's share of exact exchange comes from the electronic permittivity in r²SCAN, and wasn't made self-consistent. Fitted to the screening in the random-phase approximation on r²SCAN's bands, its inverse range is 1.40 Å⁻¹.", "The search can still miss a lower structure. In 91 settled defects of a random sample, twelve further random starting structures at each charge that they held lowered the least energy at some Fermi level by over 0.1 eV in 11, in r²SCAN's first supercell. The median of those falls was 0.4 eV (17% of the gap), and the largest 1.9 eV. Counting unstable charges too, 27 of 424 states fell by over 0.1 eV. This record's values include no such further random structures.", "To scale any error here, 0.1 eV is 3.9% of this crystal's gap in HSE06. The tests and other runs of ours that the methods' notes cite mostly used earlier builds of the programs."], "on r²SCAN": ["Aligned by the mean electrostatic potential, HSE06's valence-band top lies 0.92 eV below r²SCAN's, and its conduction-band bottom 0.40 eV above r²SCAN's, whose gap is 1.23 eV with the supercell's settings. Unless it is said below, a deep level stays put while those edges move, so its depth changes by that edge's shift.", "With r²SCAN, VASP also relaxed the states that are stable or nearly so in a larger supercell, of 140 atoms whose images lie 12.4 Å apart, and corrected them likewise. That changed their energies by +0.09 eV at +1. The results include those changes, while the structures are the first cell's. Any other charge takes the change of the nearest one that was repeated. Counting from the valence-band top, the first cell alone gave (+1/0) shallow, about 0.034 eV from the conduction-band bottom by a hydrogen-like model.", "The level (+1/0) is shallow: no deeper state of its electron was found by a search that began in PBEsol, and a hydrogen-like model with a calculated band mass of 0.2 free-electron masses binds it by roughly 0.034 eV.", "At a charge of +1, it has 3 O at 2.12 to 2.41 Å and 1 Zn at 2.39 Å, and one Zn atom has moved 1.1 Å away from it.", "Where Ag has a partly filled d or f shell, its levels are less sure, since r²SCAN misplaces such a shell.", "With the Fermi level at the valence-band top, the formation energy is 2.95 eV at a charge of +2. By these runs that charge is never stable, and in a larger cell the defect may not keep it.", "HSE06 often makes so wide a gap too narrow, by a few tenths of an eV or, in the widest, by over 2 eV, so levels may lie further from one edge or both than is given, and one just inside the true gap may be missed. The edges' error also passes into the formation energies of charged states, and of those with a shallow or localised carrier.", "The chemical potentials rest on energies at 0 K in r²SCAN, by our DFT code, of the elements, the host and any competing phases, each relaxed within its symmetry and searched for lower magnetic states in small cells. Those phases were picked from lists of known and predicted crystals by earlier calculations and learned potentials' estimates, so one may have been missed. Unmeasured cells that seem to be only the host with a little of the guest weren't counted."], "on HSE06": ["Our DFT code then relaxed the perfect cell and three of the defect's structures in HSE06, on the same lattice. The perfect cell's atoms moved by up to 0.01 Å, which gained 0.00 eV, and the defect's structures were given the same moves beforehand. The valence-band top and the gap of 2.54 eV are HSE06's by our DFT code for the crystal's own cell, whose atoms were relaxed likewise, but on a k-mesh and with its symmetry kept. That hardly changed the gap.", "At each structure's end our DFT code searched for a lower electronic state, with the net spin free. The atoms were held in that search, so it can miss a state that is lower only once they have moved. For the states that count it found none more than 0.03 eV lower.", "With r²SCAN, VASP also relaxed the states that are stable or nearly so in a larger supercell, of 140 atoms whose images lie 12.4 Å apart, and corrected them likewise. That changed their energies by +0.09 eV at +1. HSE06 wasn't run in that cell, and its energies at those charges are given the same changes. Any other charge takes the change of the nearest one that was repeated.", "As the Fermi level rises through the gap, the defect's charge goes from +1 to 0. (+1/0) is shallow: no deeper state of its electron was found, and a hydrogen-like model with a calculated band mass of 0.2 free-electron masses binds it by roughly 0.034 eV. No negative state was found to be stable in the gap.", "Counting from the valence-band top, the study from r²SCAN's energies, in the same gap, has (+1/0) shallow, about 0.034 eV from the conduction-band bottom by a hydrogen-like model.", "At a charge of +1, it has 3 O at 2.11 to 2.40 Å and 1 Zn at 2.41 Å, and one Zn atom has moved 1.2 Å away from it.", "The defect's own relaxation in HSE06 gained 0.65 eV at +2, 0.01 eV at +1 and 0.01 eV at 0.", "Where Ag has a partly filled d or f shell, its levels are less sure, since its starting structures and spins come from semilocal functionals, and a hybrid too can misplace such a shell.", "A shallow level's depth isn't the hybrid's own, since the model takes the mass and permittivity that the study in r²SCAN used. HSE06 often makes so wide a gap too narrow, by a few tenths of an eV or, in the widest, by over 2 eV, so levels may lie further from one edge or both than is given, and one just inside the true gap may be missed."], "on DD-RSH-CAM": ["Our DFT code then relaxed the perfect cell and three of the defect's structures in DD-RSH-CAM, on the same lattice. The perfect cell's atoms moved by up to 0.01 Å, which gained 0.01 eV, and the defect's structures were given the same moves beforehand. The valence-band top and the gap of 3.94 eV are DD-RSH-CAM's by our DFT code for the crystal's own cell, whose atoms were relaxed likewise, but on a k-mesh and with its symmetry kept. That hardly changed the gap. DD-RSH-CAM's share of exact exchange falls from 100% at short range to 23% at long range, which is the inverse of the crystal's electronic permittivity, and is half way between at 0.3 Å.", "At each structure's end our DFT code searched for a lower electronic state, with the net spin free. The atoms were held in that search, so it can miss a state that is lower only once they have moved. For the states that count it found none more than 0.03 eV lower.", "With r²SCAN, VASP also relaxed the states that are stable or nearly so in a larger supercell, of 140 atoms whose images lie 12.4 Å apart, and corrected them likewise. That changed their energies by +0.09 eV at +1. DD-RSH-CAM wasn't run in that cell, and its energies at those charges are given the same changes. Any other charge takes the change of the nearest one that was repeated.", "As the Fermi level rises through the gap, the defect's charge goes from +2 to +1, then 0. (+2/+1) lies 0.64 eV above the valence-band top and 3.30 eV below the conduction-band bottom. (+1/0) is shallow: no deeper state of its electron was found, and a hydrogen-like model with a calculated band mass of 0.2 free-electron masses binds it by roughly 0.034 eV. No negative state was found to be stable in the gap.", "Counting from the valence-band top, the study from r²SCAN's energies, in HSE06's gap of 2.5 eV, has (+1/0) shallow, about 0.034 eV from the conduction-band bottom by a hydrogen-like model.", "At a charge of +1, it has 5 O at 2.13 to 2.59 Å and 1 Zn at 2.40 Å, and one Zn atom has moved 1.1 Å away from it. At a charge of +2, with one unpaired electron and 64% of the atoms' spin on one O, it has 5 O at 2.10 to 2.40 Å and 1 Zn at 2.46 Å, and one Zn atom has moved 1.0 Å away from it.", "The defect's own relaxation in DD-RSH-CAM gained 0.96 eV at +2, 0.04 eV at +1 and 0.04 eV at 0.", "At a charge of +2 the defect can capture an electron from the conduction-band bottom, which frees 3.30 eV. The atoms then move, by 4.0 amu^½ Å in mass-weighted distance, and give 0.86 eV to phonons, so the emission peaks at 2.43 eV. Of that relaxation, 0.24 eV is the correction for the cell's size, mostly for the ions' polarisation beyond it. The motion and its forces are only those within the cell. By the forces that set off that motion, the phonons' mean energy is 46 meV, and so the Huang–Rhys factor is 19. That makes the band 0.47 eV wide at half its height in the cold, and 0.56 eV at 300 K. The two states' parabolas cross 1.7 eV up, which is the classical barrier to capture without light. Any error in DD-RSH-CAM's gap passes into these energies. Stiff modes rule the phonons' mean energy, so the Huang–Rhys factor is a lower bound. This isn't the light of a transition within Ag's own d or f shells, which wasn't calculated. This hybrid's light, as it's calculated here, wasn't checked against measurement.", "Where Ag has a partly filled d or f shell, its levels are less sure, since its starting structures and spins come from semilocal functionals, and a hybrid too can misplace such a shell.", "A shallow level's depth isn't the hybrid's own, since the model takes the mass and permittivity that the study in r²SCAN used. In our tests on oxides of Zn, Cd or main-group metals, DD-RSH-CAM's gap was usually wider than the measured one, in nine of them by 0.7 eV on average. So this gap may be too wide, and levels may lie nearer one edge or both than is given.", "The search can miss holes that are trapped on separate anions, and the hybrid was given a further start for them only where its notes say so, on one choice of atoms. So a state with several holes may lie lower than any here, by some tenths of an eV or more, which would move or add levels on the valence band's side."]}, "run_times": ["HSE06 single point, with a search for lower states, in our DFT code (72 atoms): 217 s on 8 vCPUs (AMD EPYC).", "HSE06 relaxation, with a search for lower states, in our DFT code (72 atoms): 137 s on 8 vCPUs (AMD EPYC).", "HSE06 band edges of the host in our DFT code (4 atoms): 7 s on 16 vCPUs (AMD EPYC).", "HSE06 relaxation of the host's own cell in our DFT code (4 atoms): 24 s on 8 vCPUs (Intel Xeon).", "HSE06 band edges of the host in our DFT code (4 atoms): 31 s on 8 vCPUs (Intel Xeon).", "HSE06 relaxation, with a search for lower states, in our DFT code, 2 runs (73 atoms): 15 to 22 s each on one H100.", "HSE06 relaxation, with a search for lower states, in our DFT code (73 atoms): 41 s on one H200.", "DD-RSH-CAM single point, with a search for lower states, in our DFT code (72 atoms): 311 s on 8 vCPUs (AMD EPYC).", "DD-RSH-CAM relaxation, with a search for lower states, in our DFT code (72 atoms): 222 s on 8 vCPUs (AMD EPYC).", "DD-RSH-CAM band edges of the host in our DFT code (4 atoms): 9 s on 16 vCPUs (AMD EPYC).", "DD-RSH-CAM relaxation of the host's own cell in our DFT code (4 atoms): 46 s on 8 vCPUs (Intel Xeon).", "DD-RSH-CAM band edges of the host in our DFT code (4 atoms): 44 s on 8 vCPUs (Intel Xeon).", "DD-RSH-CAM relaxation, with a search for lower states, in our DFT code, 3 runs (73 atoms): 23 to 71 s each on one H200.", "DD-RSH-CAM single point, with a search for lower states, in our DFT code (73 atoms): 14 s on one H100.", "HSE06 single point of a reference in our DFT code (1 atoms): 16 s on 8 vCPUs (AMD EPYC).", "r²SCAN single point, with a search for lower states, in our DFT code, 2 runs (72 to 73 atoms): 30 to 51 s each on 8 vCPUs (AMD EPYC).", "r²SCAN single point of a reference in our DFT code (1 atoms): 4 s on 8 vCPUs (AMD EPYC)."]}